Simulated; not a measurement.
{"formula": "NaYbP2S6", "space_group": "P-1", "property": "plasma frequency and Fermi velocity", "method": {"name": "r²SCAN", "program": "The DFT code and BoltzTraP2 26.3.1", "known_error": "In our tests on 28 metals, its plasma frequencies missed the measured ones by 13% in the median and were mostly too high, most of all in the magnets Fe and FeSn, at 1.7 and 2.6 times the measured."}, "notes": ["BoltzTraP2 interpolated the bands from 632 irreducible k-points. The sums over the Fermi surface are at 300 K, without spin–orbit coupling. The plasma frequency is Drude's, unscreened. All electrons are taken to have one mean free path λ, which isn't calculated. Correlations that make electrons heavier are left out.", "These are the figures of the magnetic order that is given, and can change much with that order.", "The remaining notes are on the crystal's structure and ground state.", "r²SCAN binds trivalent Yb too weakly, by about 0.6 eV for each Yb atom beyond its usual error, and divalent YbCl₂ by 0.4, in our tests against measurement. It also puts Yb's filled 4f levels too high, which narrows the gap of a compound of divalent Yb or closes it.", "r²SCAN can give a metal moments that are too large, or that the real one lacks, and can choose the wrong order."], "caution": "The crystal's structure or ground state is in some doubt; see the notes after the results.", "values": {"plasma_frequency_eV": 0.46, "rms_fermi_velocity_1e5_m_per_s": 0.61, "resistivity_times_mean_free_path_1e-16_ohm_m2": 173, "lowest_plasma_frequency_eV": 0.3, "highest_plasma_frequency_eV": 0.61, "resistivity_times_mean_free_path_along_best_axis_1e-16_ohm_m2": 120, "resistivity_times_mean_free_path_along_worst_axis_1e-16_ohm_m2": 265, "spin_polarisation_of_current_percent": -85}, "structure": {"cell": {"a": 6.935, "b": 7.127, "c": 9.165, "alpha": 86.99, "beta": 87.95, "gamma": 88.47}, "sites": [["Na", "2i", 0.0333, 0.1053, 0.2174], ["Yb", "2i", 0.4785, 0.6182, 0.2474], ["P", "2i", 0.1501, 0.5366, 0.5281], ["P", "2i", 0.4343, 0.8907, 0.9355], ["S", "2i", 0.1497, 0.533, 0.7482], ["S", "2i", 0.2062, 0.7958, 0.0605], ["S", "2i", 0.2012, 0.7886, 0.427], ["S", "2i", 0.33, 0.3355, 0.4476], ["S", "2i", 0.3572, 0.3161, 0.0636], ["S", "2i", 0.3686, 0.0192, 0.7426]], "relaxed_in": "r²SCAN", "starting_structure": "a measured one from the Crystallography Open Database"}, "ground_state": {"method": "r²SCAN", "program": "dft", "energy_above_hull_meV_per_atom": 0, "magnetic_order": "ferromagnetic", "kind_of_order_is_decided_in_this_method": false}, "notes_on_the_results": {"notes": ["The plasma frequency is 0.61 eV at 7° from [11−1], 0.43 at 16° from [101] and 0.30 at 16° from [1−10], with a root mean square of 0.46.", "The resistivity times λ is 120 × 10⁻¹⁶ Ω m² at 6° from [11−1], 191 at 16° from [111] and 265 at 15° from [1−10], with a harmonic mean of 173.", "The mean plasma frequency is 0.13 eV for the majority spin and 0.45 eV for the minority spin, which add in squares. In these sums the two spins have 0.02 and 0.47 states per eV and atom, with root-mean-square velocities of 0.80 and 0.60 × 10⁵ m/s. With one relaxation time, the current's spin polarisation is 85%, in favour of the minority spin.", "The remaining notes are on the crystal's structure and ground state.", "Learned potentials relaxed some other structures of this formula and put them higher, and DFT didn't calculate them, so one may still be lower.", "The magnetic order is undecided, since the lowest states are too close to rank with confidence.", "With an open 4f shell on Yb, the crystal may really have a gap: in our tests r²SCAN left none in NaYbS₂, to which HSE06 gave 2.2 eV."]}, "run_times": {"this_property": ["r²SCAN single point with band energies, 6 runs (20 atoms, 216 k-points, spin-polarised): from 82 s (bands at 320 k-points) to 1.7 min (bands at 98 k-points) on 16 vCPUs, summing to 9.5 min.", "BoltzTraP2, band interpolation and Boltzmann transport, 3 runs (20 atoms, 11 bands): from 3 s (98 irreducible k-points) to 5 s (632 irreducible k-points) on 4 vCPUs (AMD EPYC), summing to 12 s.", "Together these used 2.6 vCPU-hours."]}}